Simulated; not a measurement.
{"formula": "Cr2(SO4)3", "space_group": "R-3", "property": "dielectric response", "method": {"name": "r²SCAN+U (U = 1 eV on Cr) finite displacements for the vibrations and the Born charges, by forces and Berry phases, and HSE06 perturbation theory for the electronic permittivity, at 0 K, in its magnetic order", "program": "dft", "known_error": "In our tests of this method on magnetic insulators in which HSE06 gave a value, most of them with a U, the electronic permittivity was typically 5% from the measured one (12 crystals, whose mean errors reached 10%), and the static one typically 7% (15, many measured at room temperature, whose mean errors reached 21%)."}, "notes": ["Perturbation theory here doesn't take r²SCAN with spin, so the electronic permittivity is HSE06's, on the same structure.", "The indices and the reflectance, at normal incidence, hold well below the gap and above the vibrations, and the polarisability is by Clausius and Mossotti's relation. A single permittivity is a mean over directions, and the single index and the reflectance follow from the mean electronic permittivity. The principal indices are listed lowest first, and the birefringence is their spread.", "Tensors have x along a and y in the plane of a and b, and a Born tensor is that of the atom at its site's listed position, with a row for each direction of the field. An element's sites are numbered in the structure's order.", "The listed frequencies are harmonic, at Γ and transverse, with each degenerate set given once. Stability away from Γ wasn't calculated.", "The remaining notes are on the crystal's structure and ground state.", "In our tests on oxides, the gap in r²SCAN with a U missed measured ones by 0.5 eV on average, and was about as often too wide as too narrow.", "r²SCAN+U can choose the wrong magnetic order, or give one to a crystal that really has none."], "values": {"static_permittivity": 6.12, "electronic_permittivity": 2.92, "ionic_permittivity": 3.2, "refractive_index": 1.71, "principal_refractive_indices": [1.709, 1.71, 1.71], "birefringence": 0.001, "reflectance_below_the_gap": 0.069, "electronic_polarisability_Å3_per_formula_unit": 19.7, "static_permittivity_tensor": [[6.04, 0, 0], [0, 6.04, 0], [0, 0, 6.29]], "electronic_permittivity_tensor": [[2.92, 0, 0], [0, 2.92, 0], [0, 0, 2.92]], "born_charges_e": [{"site": "Cr1", "mean": 3.83, "tensor": [[3.75, -0.32, 0], [0.32, 3.75, 0], [0, 0, 3.98]]}, {"site": "Cr2", "mean": 3.78, "tensor": [[3.8, -0.38, 0], [0.38, 3.8, 0], [0, 0, 3.74]]}, {"site": "S", "mean": 4.44, "tensor": [[4.36, 0.55, 0.4], [-1.03, 4.53, -0.05], [0.43, 0.99, 4.43]]}, {"site": "O1", "mean": -1.76, "tensor": [[-1.11, 0.42, -0.69], [0.55, -1.77, 1.21], [-0.59, 0.85, -2.39]]}, {"site": "O2", "mean": -1.76, "tensor": [[-1.97, 0.99, -0.42], [1.19, -2.03, 0.64], [-0.76, 0.91, -1.3]]}, {"site": "O3", "mean": -1.68, "tensor": [[-1.41, 0.41, 0.61], [0.75, -1.63, -1.01], [0.74, -0.87, -2.0]]}, {"site": "O4", "mean": -1.78, "tensor": [[-1.39, 0.63, 0.35], [1.08, -2.61, -0.82], [0.74, -1.02, -1.32]]}], "infrared_active_frequencies_cm-1": [115, 126, 155, 164, 199, 214, 228, 243, 271, 287, 321, 332, 364, 372, 435, 467, 469, 493, 587, 603, 619, 619, 657, 680, 1052, 1055, 1090, 1099, 1114, 1126, 1232, 1264], "permittivity_that_each_adds": [0.06, 0.02, 0.0, 0.0, 0.16, 0.04, 0.1, 0.09, 0.04, 0.03, 0.04, 0.15, 0.42, 0.95, 0.03, 0.03, 0.03, 0.02, 0.03, 0.0, 0.03, 0.0, 0.03, 0.01, 0.05, 0.06, 0.37, 0.22, 0.06, 0.11, 0.0, 0.01], "other_optical_frequencies_cm-1": [86, 130, 131, 167, 172, 178, 192, 208, 211, 222, 278, 283, 319, 337, 349, 359, 456, 463, 471, 485, 593, 601, 628, 630, 663, 688, 1053, 1067, 1089, 1098, 1123, 1129, 1139, 1263], "highest_polar_longitudinal_frequency_cm-1": 1297}, "structure": {"cell": {"a": 8.139, "c": 22.098}, "sites": [["Cr", "6c", 0, 0, 0.1439], ["Cr", "6c", 0, 0, 0.3484], ["S", "18f", 0.0023, 0.2907, 0.7493], ["O", "18f", 0.0086, 0.8022, 0.1926], ["O", "18f", 0.0373, 0.2071, 0.0889], ["O", "18f", 0.0865, 0.2268, 0.7018], ["O", "18f", 0.0869, 0.2293, 0.4]], "relaxed_in": "r²SCAN+U (U = 1 eV on Cr)", "starting_structure": "a measured one from the Crystallography Open Database"}, "ground_state": {"method": "r²SCAN+U", "program": "dft", "energy_above_hull_meV_per_atom": 0, "magnetic_order": "antiferromagnetic"}, "notes_on_the_results": {"notes": ["Of the 3.20 that the ions add to the mean permittivity, 0.95 comes from the vibration at 372 cm⁻¹ (kinetic energy 53% Cr and 42% O), 0.42 from that at 364 cm⁻¹ (50% O and 46% Cr) and 0.37 from that at 1090 cm⁻¹ (64% O and 36% S). The lowest vibration that adds 0.1 or more is at 199 cm⁻¹ (84% O), and adds 0.16. The polar vibrations' mean frequency, weighted by what each adds and taken over inverse squares, is 373 cm⁻¹. That leaves out those under 199 cm⁻¹, which together add only 0.08.", "The lowest optical vibration's kinetic energy is 88% O, and the highest one's 62% O and 38% S.", "The structure's symmetry forbids piezoelectricity.", "For comparison, the crystal was relaxed again and calculated wholly in PBEsol, with a U of 2.8 eV on Cr. Its volume there is 0.1% larger. That gives a mean electronic permittivity of 3.46 and a static one of 6.78, with the lowest vibration at 83 cm⁻¹. That relaxation, and any run in PBEsol with phonons or Berry phases, count in this record's times, but not in its values."]}, "run_times": {"this_property": ["r²SCAN+U finite-difference Γ-point phonons with their ground state (34 atoms, 25 k-points, spin-polarised): 39 min on 16 vCPUs (AMD EPYC).", "r²SCAN+U single point with Berry-phase polarisation, 35 runs (34 atoms, 3×3×3 k-mesh, spin-polarised): 62 s to 2.2 min each on 16 vCPUs (AMD EPYC), summing to 66 min.", "HSE06 single point (34 atoms, 9 k-points, spin-polarised): 48 s on 16 vCPUs (AMD EPYC).", "HSE06 DFPT permittivity and Born charges with their ground state (34 atoms, 9 k-points, spin-polarised): 25 min on 32 vCPUs (Intel Xeon).", "PBEsol+U single point (34 atoms, 25 k-points, spin-polarised): 24 s on 4 vCPUs (AMD EPYC).", "PBEsol+U single point (34 atoms, 98 k-points, spin-polarised): 27 s on 16 vCPUs (AMD EPYC).", "PBEsol+U relaxation (34 atoms, 25 k-points, spin-polarised, 6 steps): 21 s on 16 vCPUs (AMD EPYC).", "PBEsol+U single point with band energies, 4 runs (34 atoms, 98 k-points, spin-polarised): from 32 s (bands at 15 k-points) to 98 s (bands at 44 k-points) on 16 vCPUs, summing to 3.6 min.", "PBEsol+U DFPT Γ-point phonons, permittivity and Born charges with their ground state (34 atoms, 50 k-points, 72-point k-mesh for the field's response in a reduced basis, spin-polarised): 73 min on 16 vCPUs (AMD EPYC).", "Together these used 62 vCPU-hours."]}}